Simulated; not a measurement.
{"formula": "Cu4BiP10", "space_group": "R3m", "property": "plasma frequency and Fermi velocity", "method": {"name": "r²SCAN", "program": "The DFT code and BoltzTraP2 26.3.1", "known_error": "In our tests on 28 metals, its plasma frequencies missed the measured ones by 13% in the median and were mostly too high, most of all in the magnets Fe and FeSn, at 1.7 and 2.6 times the measured."}, "notes": ["BoltzTraP2 interpolated the bands from 231 irreducible k-points. The sums over the Fermi surface are at 300 K, without spin–orbit coupling. The plasma frequency is Drude's, unscreened. All electrons are taken to have one mean free path λ, which isn't calculated. Correlations that make electrons heavier are left out."], "structure": {"cell": {"a": 7.329, "c": 17.776}, "sites": [["Cu", "3a", 0, 0, 0], ["Cu", "9b", 0.1531, 0.8469, 0.2082], ["Bi", "3a", 0, 0, 0.4432], ["P", "3a", 0, 0, 0.8729], ["P", "9b", 0.1618, 0.8382, 0.8306], ["P", "9b", 0.1636, 0.8364, 0.7075], ["P", "9b", 0.171, 0.829, 0.3329]], "relaxed_in": "r²SCAN", "starting_structure": "a calculated one, made by putting other elements into a structure from the Materials Project or the Crystallography Open Database and relaxing it with the learned potential PET-OMat"}, "values": {"plasma_frequency_eV": 2.56, "rms_fermi_velocity_1e5_m_per_s": 4.82, "resistivity_times_mean_free_path_1e-16_ohm_m2": 37.3, "lowest_plasma_frequency_eV": 2.0, "highest_plasma_frequency_eV": 2.8, "resistivity_times_mean_free_path_along_best_axis_1e-16_ohm_m2": 30.5, "resistivity_times_mean_free_path_along_worst_axis_1e-16_ohm_m2": 66.9}, "ground_state": {"method": "r²SCAN", "program": "dft", "energy_above_hull_meV_per_atom": 23, "magnetic_order": "none"}, "notes_on_the_results": {"notes": ["The plasma frequency is 2.80 eV in the ab plane and 2.00 along c, with a root mean square of 2.56. On their own k-mesh, these sums have 0.20 states per eV and atom at the Fermi level.", "The resistivity times λ is 30.5 × 10⁻¹⁶ Ω m² in the ab plane and 66.9 along c, with a harmonic mean of 37.3."]}, "run_times": {"this_property": ["r²SCAN single point with band energies, 5 runs (15 atoms, 243 k-points): from 11 s (bands at 44 k-points) to 52 s (bands at 320 k-points) on 16 vCPUs (AMD EPYC), summing to 2.7 min.", "BoltzTraP2, band interpolation and Boltzmann transport, 3 runs (15 atoms, 2 bands): from 2 s (44 irreducible k-points) to 2 s (231 irreducible k-points) on 4 vCPUs (AMD EPYC), summing to 6 s.", "Together these used 43 vCPU-minutes."]}}